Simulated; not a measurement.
{"formula": "Sr2OBr2", "space_group": "Ibam", "property": "band gap", "method": {"name": "HSE06, without phonons or spin–orbit coupling, but for the values that name the coupling", "program": "dft", "known_error": "In our tests on crystals other than halides to which it gave 4 to 6 eV, HSE06 missed 14 measured band gaps by 0.4 eV on average, nearly always too narrow, and 28 edges of absorption by as much, either way."}, "notes": ["Coordinates of k are in the reciprocal axes of the conventional cell."], "values": {"band_gap_eV": 4.78, "gap_type": "indirect, but nearly direct", "valence_top_at": "zone-boundary point k = (0, 1, 0)", "conduction_bottom_at": "Γ", "least_direct_gap_eV": 4.8, "least_direct_gap_at": "Γ", "band_gap_with_spin_orbit_eV": 4.78}, "structure": {"cell": {"a": 7.07, "b": 12.084, "c": 6.296}, "sites": [["Sr", "8j", 0.187, 0.0946, 0], ["O", "4a", 0, 0, 0.25], ["Br", "8j", 0.1401, 0.3511, 0]], "relaxed_in": "r²SCAN+rVV10", "starting_structure": "a calculated one, made by putting other elements into a structure from the Materials Project or the Crystallography Open Database and relaxing it with the learned potential PET-OMat"}, "ground_state": {"method": "r²SCAN+rVV10", "program": "dft", "energy_above_hull_meV_per_atom": 17, "band_gap_eV": 3.92, "magnetic_order": "none"}, "notes_on_the_results": {"notes": ["Spin–orbit coupling doesn't change the gap in r²SCAN on this structure, and so is taken not to change HSE06's."]}, "run_times": {"this_property": ["HSE06 single point with band energies (10 atoms, 3×3×3 k-mesh, bands at 6 k-points): 9 s on 16 vCPUs (AMD EPYC).", "r²SCAN single point, 2 runs (10 atoms): 9 s (32 k-points) and 10 s (147 k-points) on 4 vCPUs (Intel Xeon).", "r²SCAN single point with band energies, 2 runs (10 atoms, 32 k-points): 10 s (bands at 16 k-points) and 23 s (bands at 66 k-points) on 4 vCPUs (Intel Xeon).", "r²SCAN+SOC single point with band energies (10 atoms, 32 k-points, with a search for the band edges over many further k-points): 14 s on 16 vCPUs (Intel Xeon).", "Together these used 9.6 vCPU-minutes.", "Of these, the runs added for a study of the band edges with spin–orbit coupling (methods run: r²SCAN, r²SCAN+SOC) used 7.2 vCPU-minutes.", "A calculation may also rest on runs that weren't added for it."]}}